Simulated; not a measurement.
{"formula": "PuGeF7", "space_group": "P2_1", "property": "refractive index and optical absorption", "method": {"name": "r²SCAN by independent particles, moved to HSE06's gap, without excitons, local fields, phonons or spin–orbit coupling", "program": "dft", "known_error": "We have no test on magnets, and in our tests on 54 other crystals with direct gaps over 1.2 eV, it missed the refractive index measured below the gap by 3% on average."}, "notes": ["Spin–orbit coupling, which is left out, splits a partly filled f shell, and may change the gap and this spectrum markedly.", "The onsets share the error of HSE06's gap. We have no test on such magnets, and in our tests on four magnetic dioxides of actinides HSE06 missed the measured gap by 0.3 eV on average.", "Coordinates of k are in the reciprocal axes of the conventional cell.", "The remaining notes are on the crystal's structure and ground state.", "A partly filled 5f shell has several states in r²SCAN, and a calculation can end in one that is up to 0.1 eV per atom above the lowest, with another gap and another ranking of the magnetic orders.", "r²SCAN puts the filled 5f levels of plutonium too high and the empty ones too low, so the real gap may be much wider than r²SCAN's, as it was by 1.5 to 2 eV in our tests of three dioxides.", "r²SCAN can choose the wrong magnetic order, or give one to a crystal that really has none."], "caution": "Some of these results are doubtful; see the notes after them.", "values": {"refractive_index_at_long_wavelengths": 1.48, "electronic_permittivity": 2.2, "refractive_index_at_589_nm": 1.49, "refractive_index_at_589_nm_by_polarisation": {"at 28° from a": 1.49, "along b": 1.49, "at 39° from c": 1.51}, "birefringence_at_long_wavelengths": 0.018, "birefringence_at_589_nm": 0.021, "abbe_number": 62, "onset_of_direct_absorption_at_1_per_μm_eV": 3.68, "onset_above_band_gap_eV": 0.01, "onset_of_direct_absorption_at_10_per_μm_eV": 7.0, "direct_absorption_at_589_nm_per_μm": 0, "efficiency_of_an_ideal_solar_cell_0.5_μm_thick_by_direct_absorption_percent": 0.4}, "structure": {"cell": {"a": 6.013, "b": 5.418, "c": 8.117, "beta": 100.64}, "sites": [["Pu", "2a", 0.174, 0, 0.1843], ["Ge", "2a", 0.2986, 0.9863, 0.7158], ["F", "2a", 0.0565, 0.1795, 0.7146], ["F", "2a", 0.0894, 0.355, 0.0313], ["F", "2a", 0.1231, 0.7153, 0.7117], ["F", "2a", 0.2489, -0.0038, 0.492], ["F", "2a", 0.3562, 0.9688, 0.9427], ["F", "2a", 0.4624, 0.2891, 0.2904], ["F", "2a", 0.5149, 0.75, 0.2695]], "relaxed_in": "r²SCAN", "starting_structure": "a guess, made by putting other elements into another crystal's structure, and relaxing or resizing it with learned potentials"}, "ground_state": {"method": "r²SCAN", "program": "dft", "energy_above_hull_meV_per_atom": 0, "magnetic_order": "ferromagnetic", "kind_of_order_is_decided_in_this_method": false}, "notes_on_the_results": {"notes": ["Every transition is moved up by 2.74 eV, which makes the least direct gap 3.68 eV, as in HSE06. That is also its band gap, to within 0.02 eV.", "The transition across r²SCAN's least direct gap, at the zone-boundary point k = (0, 0, 0.5), is forbidden or nearly so: its Kane energy 2|p|²/m is under 0.01 eV. No transition at that point up to 3.0 eV higher has a mean Kane energy of 1 eV.", "Some polarisation reaches 1 per μm at 3.68 eV, and each has done so by 4.71 eV. But they don't all reach it at once until 5.97 eV.", "Up to 11 eV, the mean ε₂, smoothed by 0.1 eV, has peaks of 0.16 at 4.4 eV, 0.27 at 6.2 eV, 0.67 at 7.2 eV and 0.69 at 9.4 eV.", "The shift exceeds the gap that it corrects, so the strength of the absorption near the edge is uncertain. Where that absorption is strong, the index is uncertain too, even at long wavelengths. In a magnet one shift for all transitions is crude, and those within an ion's own shell, which colour many such crystals, are missing. With Pu, spin–orbit coupling could lower the edge by anything from almost nothing to about 1.2 eV, and no value from this spectrum is corrected for that. If p, d or f levels of Pu form a band edge, spin–orbit coupling mixes them, which can brighten a weak or forbidden transition, though not one that parity forbids, and can shrink the spread between polarisations. r²SCAN misplaces the f levels of Pu, so the transitions from or to them are unreliable.", "The remaining notes are on the crystal's structure and ground state.", "The ground state's moments on plutonium are the spins alone, without the orbital moments that spin–orbit coupling brings. The real moments on plutonium, and their order, may be quite different, or they may vanish.", "The magnetic order is undecided, since the lowest states are too close to rank with confidence."]}, "run_times": {"this_property": ["HSE06 single point with band energies, 2 runs (18 atoms, 36 k-points, bands at 8 k-points, spin-polarised): 10 to 13 min each on 16 vCPUs (Intel Xeon).", "PBEsol+U single point, 2 runs (18 atoms, 12 k-points, spin-polarised): 32 to 83 s each on 4 vCPUs (Intel Xeon).", "PBEsol+U search for the lowest filling of the orbitals (18 atoms, 12 k-points, spin-polarised, light settings): 2.3 min on 4 vCPUs (Intel Xeon).", "r²SCAN single point with independent-particle optics, 2 runs (18 atoms, 144 k-points, spin-polarised): 3.4 min (1 k-point for the optics, 48 empty bands) and 19 min (80 empty bands, k·p interpolation between the k-points) on 16 vCPUs (AMD EPYC).", "Together these used 12 vCPU-hours."]}}